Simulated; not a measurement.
{"formula": "Cs2HgBr2F2", "space_group": "I4/mmm", "property": "band gap", "method": {"name": "HSE06, without phonons or spin–orbit coupling, but for the values that name the coupling", "program": "dft", "known_error": "In our tests on 150 semiconductors to which it gave 1 to 4 eV, HSE06 missed the measured gap by 0.3 eV on average, and was up to about 1 eV too narrow in ionic ones."}, "notes": ["The change that spin–orbit coupling makes to the gap is from HSE06 made self-consistent with it.", "Coordinates of k are in the reciprocal axes of the conventional cell."], "structure": {"cell": {"a": 4.959, "c": 16.231}, "sites": [["Cs", "4e", 0, 0, 0.385], ["Hg", "2a", 0, 0, 0], ["Br", "4e", 0, 0, 0.1606], ["F", "4c", 0, 0.5, 0]], "relaxed_in": "r²SCAN+rVV10", "starting_structure": "a calculated one, made by putting other elements into a structure from the Materials Project or the Crystallography Open Database and relaxing it with the learned potential PET-OMat"}, "values": {"band_gap_eV": 3.38, "gap_type": "indirect", "valence_top_at": "zone-boundary point k = (0.5, 0.5, 0.5)", "conduction_bottom_at": "Γ", "least_direct_gap_eV": 4.06, "least_direct_gap_at": "Γ", "band_gap_with_spin_orbit_eV": 3.33, "least_direct_gap_with_spin_orbit_eV": 3.88}, "ground_state": {"method": "r²SCAN+rVV10", "program": "dft", "energy_above_hull_meV_per_atom": 0, "band_gap_eV": 2.49, "band_gap_with_spin_orbit_eV": 2.44, "magnetic_order": "none"}, "run_times": {"this_property": ["HSE06 single point with band energies, 2 runs (7 atoms): 6 s (25 k-points, bands at 1 k-point) and 12 s (75 k-points, bands at 3 k-points) on 16 vCPUs.", "HSE06+SOC single point with band energies (7 atoms, 25 k-points, bands at 1 k-point): 33 s on 16 vCPUs (Intel Xeon).", "Together these used 14 vCPU-minutes."]}}